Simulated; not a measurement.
{"formula": "Fe2Rh4ZnGa", "space_group": "P4/mmm", "property": "surface energy and work function", "of": {"face": "(1 0 0)", "terminations": ["FeRh2Zn, with FeRh2Ga at 2.11 Å beneath it as cut", "FeRh2Ga, with FeRh2Zn at 2.11 Å beneath it as cut"]}, "method": {"name": "r²SCAN on a slab", "program": "dft", "known_error": "In our r²SCAN tests on four faces of Fe and Ni, work functions were 0.25 to 1.0 eV too low, and Fe's mean surface energy matched measurement; other magnets' are untested."}, "notes": ["The slab was started in the crystal's magnetic order, and no other was tried at the face.", "The surface stress is rough: in our test on one face of a metal, it went from 0.8 to 1.9 N/m with the mesh and the thickness.", "The moments are sizes, for each element's outermost atoms, however deep those lie. Each is within a sphere whose radius is about 0.4 of its atom's shortest bond, so a change in that bond at the face changes the value by that alone.", "The cut breaks 15.9 Fe–Rh (2.58 to 2.59 Å), 15.9 Rh–Rh (2.99 Å), 7.9 Fe–Ga (2.99 Å), 7.9 Fe–Zn (2.99 Å), 7.9 Rh–Ga (2.58 Å) and 7.9 Rh–Zn (2.59 Å) bonds per nm², for the two new faces together.", "The slab's two sides differ, so its energy and stress are their means, and any pair of numbers is in the order of the terminations.", "The slab is bare and stoichiometric. A learned potential (PET-OMat) chose its cut and starting positions, from which r²SCAN relaxed it, with its middle held. A reconstruction may have been missed, and no other thickness was tried.", "The remaining notes are on the crystal's structure and ground state.", "r²SCAN can give a metal moments that are too large, or that the real one lacks, and can choose the wrong order."], "values": {"mean_surface_energy_J_per_m2": 2.18, "work_function_eV": [4.62, 4.65], "mean_tensile_surface_stress_averaged_over_directions_N_per_m": 2.7, "outer_atoms_move_out_from_slab_middle_A": [{"Fe": -0.03, "Rh": -0.1, "Zn": 0.13}, {"Fe": -0.05, "Rh": -0.07, "Ga": 0.12}], "moment_within_spheres_of_topmost_atoms_μB": [{"Fe": 3.44, "Rh": 0.64}, {"Fe": 3.43, "Rh": 0.58}], "their_moment_within_spheres_in_the_crystal_μB": [{"Fe": 3.41, "Rh": 0.64}, {"Fe": 3.43, "Rh": 0.64}]}, "structure": {"cell": {"a": 4.222, "c": 5.973}, "sites": [["Fe", "1a", 0, 0, 0], ["Fe", "1d", 0.5, 0.5, 0.5], ["Rh", "4i", 0, 0.5, 0.2485], ["Zn", "1b", 0, 0, 0.5], ["Ga", "1c", 0.5, 0.5, 0]], "relaxed_in": "r²SCAN", "starting_structure": "a calculated one from the Open Quantum Materials Database", "slab": {"atoms": 24, "thickness_A": 12.7, "surface_cell": {"a": 4.22, "b": 5.97, "gamma": 90.0}}}, "ground_state": {"method": "r²SCAN", "program": "dft", "energy_above_hull_meV_per_atom": 0, "magnetic_order": "ferromagnetic"}, "run_times": {"this_property": ["The learned potential PET-OMat, first guess at the structure, which DFT may not use (8 atoms): 10 s on 4 vCPUs (Intel Xeon).", "The learned potential PET-OMat, screening and relaxations of candidate slabs, 4 runs (at most 96 atoms): from 21 s (1 face) to 2.2 min (13 faces) on 16 vCPUs, summing to 4.0 min.", "r²SCAN relaxation in a fixed cell, 6 runs (spin-polarised, cell with vacuum): from 24 s (16 atoms, 81 k-points, 4 steps) to 2.2 min (24 atoms, 45 k-points, 5 steps) on 16 vCPUs, summing to 7.5 min.", "r²SCAN single point, 11 runs (spin-polarised): from 9 s (8 atoms, 1,859 k-points) to 3.1 min (48 atoms, 56 k-points, cell with vacuum) on 16 vCPUs, summing to 15 min.", "Together these used 7.0 vCPU-hours.", "These runs were for 6 cuts of its faces together."]}}